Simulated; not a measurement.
{"formula": "ThPN3", "space_group": "Cmcm", "property": "electric field gradients and quadrupole couplings", "method": {"name": "r²SCAN", "program": "dft", "known_error": "In our tests on 74 crystals, 83 quadrupole couplings of various elements lay typically 10% from the measured ones, and within 25% four times in five, though small ones can be far off."}, "notes": ["The gradients are for atoms at rest. Vzz is the tensor's principal value of largest size. A coupling is the size of eQVzz/h, for the isotope's tabulated quadrupole moment Q (Stone, IAEA, INDC(NDS)-0833, 2021). A site's number counts its element's sites in the structure's order.", "Spin–orbit coupling is left out, which can move the gradients at and beside Th. In our tests it moved some heavy elements' by next to nothing, and Bi's in Bi₂Se₃ by over half.", "We haven't compared a gradient at Th1 and Th2 with measurement, so the known error doesn't cover it.", "The remaining notes are on the crystal's structure and ground state.", "The gap in r²SCAN is typically 20 to 30% too narrow, by our tests."], "caution": "Some of these results are doubtful; see the notes after them.", "values": {"sites": {"Th1": {"Vzz_1e21_V_per_m2": -23.8, "asymmetry": 0.39, "isotope": "229Th", "quadrupole_coupling_size_MHz": 1790, "highest_NQR_line_MHz": 522}, "Th2": {"Vzz_1e21_V_per_m2": -7.55, "asymmetry": 0.94, "isotope": "229Th", "quadrupole_coupling_size_MHz": 568, "highest_NQR_line_MHz": 152}, "P1": {"Vzz_1e21_V_per_m2": -5.35, "asymmetry": 0.75}, "P2": {"Vzz_1e21_V_per_m2": -5.1, "asymmetry": 0.82}, "N1": {"Vzz_1e21_V_per_m2": 4.28, "asymmetry": 0.38, "Vzz_axis": "along a", "isotope": "14N", "quadrupole_coupling_size_MHz": 2.11, "highest_NQR_line_MHz": 1.78}, "N2": {"Vzz_1e21_V_per_m2": 2.7, "asymmetry": 0.28, "Vzz_axis": "at 21° to its shortest bond (to P)", "isotope": "14N", "quadrupole_coupling_size_MHz": 1.33, "highest_NQR_line_MHz": 1.09}, "N3": {"Vzz_1e21_V_per_m2": 4.32, "asymmetry": 0.41, "Vzz_axis": "at 25° to its shortest bond (to P)", "isotope": "14N", "quadrupole_coupling_size_MHz": 2.14, "highest_NQR_line_MHz": 1.82}, "N4": {"Vzz_1e21_V_per_m2": 2.28, "asymmetry": 0.4, "Vzz_axis": "at 18° to its shortest bond (to P)", "isotope": "14N", "quadrupole_coupling_size_MHz": 1.13, "highest_NQR_line_MHz": 0.958}}}, "structure": {"cell": {"a": 12.206, "b": 7.04, "c": 9.697}, "sites": [["Th", "4a", 0, 0, 0], ["Th", "8e", 0.3288, 0, 0], ["P", "4c", 0, 0.4169, 0.25], ["P", "8g", 0.1236, 0.789, 0.25], ["N", "4c", 0, 0.8869, 0.25], ["N", "8f", 0, 0.3119, 0.1027], ["N", "8g", 0.1112, 0.5542, 0.25], ["N", "16h", 0.1764, 0.1575, 0.6037]], "relaxed_in": "r²SCAN", "starting_structure": "a guess, made by putting other elements into another crystal's structure, and relaxing or resizing it with learned potentials"}, "ground_state": {"method": "r²SCAN", "program": "dft", "energy_above_hull_meV_per_atom": 0, "magnetic_order": "none"}, "notes_on_the_results": {"notes": ["By Löwdin's projections, N1's p orbital along the axis of Vzz holds 1.34 electrons, and the two across it 1.56 each on average; N2's p orbital along the axis of Vzz holds 1.36 electrons, and the two across it 1.50 each on average; N3's p orbital along the axis of Vzz holds 1.34 electrons, and the two across it 1.56 each on average. These counts move charge from anions to cations, so they compare only between sites with like neighbours, and to about 0.03 electron. In our tests such counts followed large changes of a gradient, but not always those of about 10%.", "Where the asymmetry is near 1, Vzz's sign and axis say little."]}, "run_times": {"this_property": ["r²SCAN single point with electric field gradients (30 atoms, 96 k-points): 17 s on 16 vCPUs (Intel Xeon).", "r²SCAN single point (30 atoms, 96 k-points): 23 s on 16 vCPUs (Intel Xeon).", "Together these used 11 vCPU-minutes."]}}